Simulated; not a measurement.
{"formula": "NbVMnNi9", "space_group": "R3m", "property": "magnetocrystalline anisotropy and orbital moments", "method": {"name": "r²SCAN with spin–orbit coupling, in the projected form, by second variation, summed by tetrahedra", "program": "dft", "known_error": "On 20 ferromagnetic metals in our tests, given their measured structures and orders, it had the measured easy direction for 16 and the anisotropy constant within a factor of two for 10, but another order can reverse its sign. r²SCAN has no unique form for spins that can tilt. On 60 random magnets with small cells, in the DFT code but with smearing, older PAW data and coarser k-meshes, the spin–orbit part in its multicollinear form, which we trust less, differed from the projected form's by a median of 21%, and had the other sign for 6. In the projected form, second variation came within 10% of self-consistent runs for 56 of the 58 of those that had both."}, "notes": ["The anisotropy is for 0 K, and includes the dipolar energy. We haven't tested the orbital moments against measurements.", "An element's sites are numbered as they come in the structure.", "The remaining notes are on the crystal's structure and ground state.", "r²SCAN can give a metal moments that are too large, or that the real one lacks, and can choose the wrong order."], "values": {"anisotropy_constant_MJ_per_m3": -0.16, "anisotropy_energy_meV_per_magnetic_atom": -0.13, "easy_plane_at_right_angles_to": "c", "direction_is_clear_of_the_k_point_error": true, "field_that_turns_it_out_of_the_plane_T": 0.9, "spin_magnetisation_T": 0.44, "orbital_moments_μB": {"spins along c": {"V": -0.006, "Mn": 0.015, "Ni1": 0.013, "Ni3": 0.004}, "spins along a": {"V": 0.003, "Mn": 0.014, "Ni1": 0.014, "Ni3": 0.005}}}, "structure": {"cell": {"a": 5.051, "c": 18.533}, "sites": [["Nb", "3a", 0, 0, 0], ["V", "3a", 0, 0, 0.2194], ["Mn", "3a", 0, 0, 0.4369], ["Ni", "9b", 0.1619, 0.8381, 0.7772], ["Ni", "9b", 0.166, 0.834, 0.5524], ["Ni", "9b", 0.1713, 0.8287, 0.3275]], "relaxed_in": "r²SCAN", "starting_structure": "a calculated one, made by putting other elements into a structure from the Materials Project or the Crystallography Open Database and relaxing it with the learned potential PET-OMat"}, "ground_state": {"method": "r²SCAN", "program": "dft", "energy_above_hull_meV_per_atom": 32, "magnetic_order": "ferromagnetic"}, "notes_on_the_results": {"notes": ["Spin–orbit coupling is added to the collinear state by second variation. In r²SCAN the spin moments within atomic spheres are V 0.17, Mn 3.78, Ni1 0.29, Ni3 0.12 μB.", "The spins lie in the plane at right angles to c. Along c they cost 0.134 meV per magnetic atom more, so K = −0.158 MJ/m³, to within about 0.037 from the k-points and how they are summed.", "In meV per magnetic atom, the energy along a less that along c is made of −0.093 from spin–orbit coupling in second variation with smearing, −0.001 from removing the smearing and −0.040 from the dipolar fields between the atoms (without a sample's shape). Half the change in each element's spin–orbit energy is Nb +0.006, V +0.012, Mn −0.005, Ni −0.106. That splits what two elements cause together equally between them, and would add up to the first part if second order were exact.", "Orbital moments are means over a site's atoms, projected on orthogonalised (Löwdin) atomic orbitals, in second variation, and positive where parallel to the atom's spin.", "As a magnet it has no easy axis, and so no magnetic hardness.", "The dipolar part is summed over the spin density of the run without spin–orbit coupling. It leaves out each atom's field on itself, taking an atom to be all the points that lie nearest to it.", "In its projected form, r²SCAN sees the spin density only along the direction that is being tested, so a tilt of the spins away from that direction has no exchange field.", "The finest k-mesh has 2,560 points. The directions' energies are summed on it by tetrahedra, which have no smearing but converge more slowly with the k-mesh. The density, the spin and orbital moments and the elements' shares have a Gaussian smearing of 0.1 eV. The PAW data and the cutoff, of 528 eV, are the defaults of the DFT code."]}, "run_times": {"this_property": ["r²SCAN single point (12 atoms, 320 k-points, spin-polarised): 54 s on 4 vCPUs (Intel Xeon).", "NumPy and SciPy, dipolar sum over the spin density: 7 s on 4 vCPUs (Intel Xeon).", "r²SCAN single point with force-theorem magnetic anisotropy, continued from the converged state (12 atoms, 320 k-points, 2,560-point k-mesh for the non-self-consistent bands, spin-polarised): 8.8 min on 4 vCPUs (Intel Xeon).", "Together these used 39 vCPU-minutes."]}}